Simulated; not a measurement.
{"formula": "ZnGeN2", "space_group": "Pna2_1", "property": "the gap and the moments in a hybrid functional", "method": {"name": "a hybrid functional, starting from the crystal as relaxed in r²SCAN", "program": "dft", "settings": {"hybrid": "B3LYP"}, "run_in": "B3LYP", "as_run": ["The DFT code calculated the crystal as relaxed in r²SCAN, with no atom moved, in B3LYP, which has 20% exact exchange at every range, with parameters fitted to molecules."], "in_general": "Bands and any moments are made self-consistent in the hybrid from the ground state's magnetic order, with atoms held and without spin–orbit coupling. The less a crystal screens, the more exact exchange it needs. In our tests against 125 nonmagnetic solids' measured gaps, HSE06 was mostly nearer where PBE0 gave under 5 eV, which averaged 0.5 too wide. PBE0 was nearer above. Beyond 6.5 eV both fell short. The DFT code gives the levels and the moments, and our own scripts find the band edges among them."}, "notes": ["The DFT code calculated the crystal as relaxed in r²SCAN, with no atom moved, in B3LYP, which has 20% exact exchange at every range, with parameters fitted to molecules."], "values": {"band_gap_by_B3LYP_in_eV": 3.64}, "structure": {"cell": {"a": 5.447, "b": 6.425, "c": 5.188}, "sites": [["Zn", "4a", 0.0837, 0.1246, 0], ["Ge", "4a", 0.0767, 0.6254, 0.0008], ["N", "4a", 0.0661, 0.61, 0.3595], ["N", "4a", 0.0979, 0.1403, 0.3929]], "relaxed_in": "r²SCAN", "starting_structure": "a measured one from the Crystallography Open Database"}, "notes_on_the_results": {"notes": ["Band gap (B3LYP): 3.64 eV, direct, at Γ. r²SCAN's own gap is 2.30 eV, and direct."]}, "run_times": {"this_calculation": ["B3LYP single point with band energies (16 atoms, 54 k-points, bands at 3 k-points): 26 s on 16 vCPUs (Intel Xeon)."]}}